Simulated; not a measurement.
{"formula": "TiO2", "space_group": "Pnma", "property": "orbital make-up of the electronic states", "method": {"name": "r²SCAN, with Löwdin's projections of the states", "program": "our DFT code", "known_error": "In our tests on 61 crystals, our DFT code and VASP agreed within 0.05 eV on a centre and 1 point on a share nine times in ten, but another choice of orbitals often changes a share by 10 to 60% of itself, and typically moves a centre by 0.1 eV, or by 0.3 for an early metal's d and 0.7 for a metal's p."}, "notes": ["Our DFT code projects the states on free atoms' orbitals, made orthogonal by Löwdin's method, and our own script averages over energy, so counts and shares are approximate.", "A shell's centre is the mean energy of the middle 80% of its filled states, over all its element's atoms, and its marks are the means around their 10% and 90% points. Its count includes its share of the bonds, so a formally empty shell has one too.", "What a shell has below the lowest energy that is counted, as in the 2s bands of N, O and F, is left out, so its count can be short.", "Energies are from the valence-band top, and states are counted down to −12 eV. A shell may have gaps between its marks, so its centre is a mean and needn't be a level. Weight in a distant band can pull a mark far out, and the centre too.", "The shares of the highest filled and the lowest empty state are means over any states that are degenerate with them. Those within 0.3 eV can differ, since a flatter band nearby can outweigh that state.", "The rest of the states lies in shells that aren't named, such as most elements' outer s, or in no orbital, as between the atoms. Most metals' empty p shells aren't projected on, so their neighbours' counts and shares take in part of that weight.", "The remaining notes are on the crystal's structure and ground state.", "A crystal with this formula and space group has been made, but this one began from another, predicted structure, and needn't have the same arrangement of atoms.", "In a wide-gap oxide of Ti, V, Nb, Ta, Mo or W, the gap in r²SCAN is typically 0 to 15% below the measured edge of absorption, by our tests."], "values": {"filled_shells": {"Ti 3d": {"electrons_per_atom": 2.0, "centre_eV": -2.73, "lower_mark_eV": -3.8, "upper_mark_eV": -1.2}, "O 2p": {"electrons_per_atom": 4.9, "centre_eV": -1.96, "lower_mark_eV": -3.6, "upper_mark_eV": -0.4}}, "shares_within_0.3_eV_of_the_valence_band_top_percent": {"O 2p": 96, "Ti 3d": 3, "the rest": 1}, "shares_within_0.3_eV_of_the_conduction_band_bottom_percent": {"Ti 3d": 95, "O 2p": 4, "the rest": 1}, "shares_of_the_highest_filled_state_percent": {"O 2p": 98, "Ti 3d": 1, "the rest": 1}, "shares_of_the_lowest_empty_state_percent": {"Ti 3d": 99}}, "structure": {"cell": {"a": 5.843, "b": 3.721, "c": 9.038}, "sites": [["Ti", "4c", -0.0081, 0.25, 0.1356], ["O", "4c", 0.2224, 0.25, 0.2753], ["O", "4c", 0.4646, 0.25, 0.5831]], "relaxed_in": "r²SCAN", "starting_structure": "a calculated one from the Materials Project"}, "ground_state": {"method": "r²SCAN", "program": "our DFT code", "energy_above_hull_meV_per_atom": 67, "magnetic_order": "none"}, "notes_on_the_results": {"notes": ["The remaining notes are on the crystal's structure and ground state.", "The crystal lies 67 meV per atom above another structure of this formula, a measured one (COD 7206075) in space group I4_1/amd."]}, "run_times": {"this_property": ["Our DFT code, r²SCAN single point with density of states (12 atoms, 105 k-points, 900-point k-mesh for the density of states): 14 s on 16 vCPUs (AMD EPYC)."]}}